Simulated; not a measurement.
{"formula": "BaAlGeH", "space_group": "P3m1", "property": "phonon spectrum", "method": {"name": "harmonic phonons by finite displacements in r²SCAN", "program": "The DFT code for the forces and phonopy 4.13 for the interpolation, with our own scripts for the force constants and sums", "known_error": "In our tests of r²SCAN on insulators without moments, the highest optical frequency at Γ, without any longitudinal shift, was typically 1.3% from the measured one (91 crystals) and the entropy at 298 K 1.2% (62), with nine in ten within about 6 and 4%, but one soft polar mode was 30% too low."}, "notes": ["The force constants are from frozen waves at 8 distinct wavevectors, on a superlattice that is at least 10 Å across.", "The LO–TO splitting is from Born charges and ε∞ found by perturbation theory with r²SCAN.", "The optical frequencies at Γ are without the shift of the longitudinal modes.", "The sums over the modes are given whether or not the crystal survives to each temperature, and leave out anharmonicity and thermal expansion.", "An instability between the calculated wavevectors could be missed, as could a weak one to a uniform strain.", "The Debye temperature is that of a Debye spectrum with the same mean frequency, and can lie far from the usual one, which rests on the sound waves.", "The dispersion's lines are in the reciprocal axes of the conventional cell, and run from Γ up to the wave that doubles the primitive cell. A point with * is interpolated, which is least sure for the lowest branches, and can make a real mode imaginary. At ζ = 0 the longitudinal modes have their shift for that direction."], "values": {"has_imaginary_modes": false, "highest_frequency_cm-1": 1390, "optical_frequencies_at_gamma_cm-1": [108, 113, 113, 227, 322, 322, 852, 852, 1322], "highest_longitudinal_frequency_at_gamma_cm-1": 1380, "frequencies_at_zone_boundary_cm-1": {"L": [70, 73, 98, 103, 124, 173, 261, 295, 313, 859, 892, 1319], "A": [75, 75, 90, 90, 103, 112, 222, 322, 322, 870, 870, 1390], "M": [82, 82, 87, 119, 120, 176, 256, 296, 311, 865, 904, 1326]}, "dispersion_cm-1": {"(ζ, 0, 0)": {"ζ = 0": [0, 0, 0, 108, 113, 118, 227, 322, 338, 852, 901, 1322], "ζ = 1/8*": [31, 33, 56, 106, 114, 124, 229, 316, 336, 854, 906, 1323], "ζ = 1/4": [57, 59, 91, 106, 118, 142, 236, 305, 328, 859, 911, 1325], "ζ = 3/8*": [75, 75, 91, 116, 121, 166, 249, 297, 317, 863, 908, 1326], "ζ = 1/2": [82, 82, 87, 119, 120, 176, 256, 296, 311, 865, 904, 1326]}, "(ζ, ζ, 0)": {"ζ = 0": [0, 0, 0, 108, 113, 118, 227, 322, 338, 852, 901, 1322], "ζ = 1/6*": [53, 77, 96, 104, 128, 144, 239, 305, 319, 860, 910, 1325], "ζ = 1/4": [67, 81, 99, 115, 142, 164, 252, 296, 300, 864, 897, 1324], "ζ = 1/3*": [70, 77, 101, 119, 151, 167, 256, 290, 292, 868, 883, 1322], "ζ = 1/2": [82, 82, 87, 119, 120, 176, 256, 296, 311, 865, 904, 1326]}, "(0, 0, ζ)": {"ζ = 0": [0, 0, 0, 113, 113, 135, 227, 322, 322, 852, 852, 1380], "ζ = 1/8*": [24, 24, 32, 111, 111, 134, 226, 322, 322, 855, 855, 1381], "ζ = 1/4*": [46, 46, 62, 106, 106, 130, 225, 322, 322, 861, 861, 1385], "ζ = 3/8*": [64, 64, 87, 97, 97, 122, 223, 322, 322, 867, 867, 1389], "ζ = 1/2": [75, 75, 90, 90, 103, 112, 222, 322, 322, 870, 870, 1390]}}, "density_of_states": {"bin_width_cm-1": 100, "percent_of_modes": [25, 25, 14, 11, 0, 0, 0, 0, 15, 2, 0, 0, 0, 8]}, "mean_frequency_cm-1": 381, "mean_frequency_by_element_cm-1": {"Ba": 90, "Al": 270, "Ge": 145, "H": 1018}, "debye_temperature_of_the_mean_frequency_K": 730, "widest_gap_cm-1": 514, "branch_groups": [{"branches": 6, "range_cm-1": [0, 176], "kinetic_energy_percent": {"Ba": 49, "Ge": 43}}, {"branches": 1, "range_cm-1": [222, 261], "kinetic_energy_percent": {"Al": 85}}, {"branches": 2, "range_cm-1": [289, 338], "kinetic_energy_percent": {"Al": 83, "Ge": 16}}, {"branches": 2, "range_cm-1": [852, 911], "kinetic_energy_percent": {"H": 100}}, {"branches": 1, "range_cm-1": [1314, 1390], "kinetic_energy_percent": {"H": 97}}], "zero_point_energy_meV_per_atom": 70.8, "vibrational_free_energy_meV_per_atom": {"50 K": 70, "100 K": 67, "200 K": 51, "298 K": 27, "600 K": -82, "1000 K": -280}, "vibrational_entropy_J_per_K_mol_atoms": {"50 K": 3.4, "100 K": 9.9, "200 K": 19.9, "298 K": 27.0, "600 K": 41.4, "1000 K": 53.2}, "isochoric_heat_capacity_J_per_K_mol_atoms": {"50 K": 6.6, "100 K": 12.1, "200 K": 16.6, "298 K": 18.8, "600 K": 22.3, "1000 K": 23.8}, "isochoric_specific_heat_at_298_K_J_per_g_K": 0.315, "mean_on_site_force_constant_N_per_m": {"Ba": 78, "Al": 139, "Ge": 111, "H": 65}, "rms_displacement_along_one_axis_at_298_K_Å": {"Ba": 0.094, "Al": 0.089, "Ge": 0.093, "H": 0.15}, "rms_displacement_along_one_axis_at_0_K_Å": {"Ba": 0.039, "Al": 0.053, "Ge": 0.044, "H": 0.134}, "rms_displacement_by_axis_at_298_K_Å": {"Ba": {"c": 0.1, "perpendicular to c": 0.09}, "Al": {"c": 0.093, "perpendicular to c": 0.087}, "Ge": {"c": 0.114, "perpendicular to c": 0.081}, "H": {"c": 0.139, "perpendicular to c": 0.155}}}, "measured": ["Measured: highest zone-centre phonon 1250 cm⁻¹ (powder, infrared and inelastic neutron scattering)."], "structure": {"cell": {"a": 4.345, "c": 5.264}, "sites": [["Ba", "1a", 0, 0, 0], ["Al", "1b", "1/3", "2/3", 0.4603], ["Ge", "1c", "2/3", "1/3", 0.5478], ["H", "1b", "1/3", "2/3", 0.1334]], "relaxed_in": "r²SCAN", "starting_structure": "a measured one, of the deuterated compound, from the Crystallography Open Database"}, "ground_state": {"method": "r²SCAN", "program": "dft", "energy_above_hull_meV_per_atom": 0, "magnetic_order": "none"}, "notes_on_the_results": {"notes": ["The zone's boundary is listed only where a wave doubles the cell. The softest mode there has 82% of its kinetic energy on Ba and 14% on Ge, and moves the atoms mostly along c. Ba moves furthest.", "The remaining notes are on the crystal's structure and ground state.", "At its size, the gap in r²SCAN is typically 20 to 40% too narrow, by our tests, and can be under half the real one."]}, "run_times": {"this_property": ["r²SCAN single point, 29 runs: from 8 s (4 atoms, 288 k-points) to 27 s (8 atoms, 144 k-points) on 4 vCPUs (AMD EPYC), summing to 8.7 min.", "r²SCAN single point, 28 runs (16 atoms, 72 k-points): 6 to 13 s each on 16 vCPUs (AMD EPYC), summing to 4.9 min.", "r²SCAN DFPT permittivity and Born charges with their ground state (4 atoms, 288 k-points, 972-point k-mesh for the density and further k-points of its own for the field's response): 95 s on 4 vCPUs (AMD EPYC).", "phonopy, phonon spectrum and thermal properties from given force constants (4 atoms): 2 s on 4 vCPUs (AMD EPYC).", "phonopy, phonon density of states from given force constants (4 atoms): 2 s on 4 vCPUs (AMD EPYC).", "phonopy, phonon dispersion from given force constants (4 atoms): 2 s on 4 vCPUs (AMD EPYC).", "Together these used 2.0 vCPU-hours."]}}